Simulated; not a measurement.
{"formula": "HoIr2", "space_group": "Fd-3m", "property": "relaxed structure and ground state", "method": {"name": "LAK", "program": "VASP 6.6.1", "in_general": "The crystal is relaxed with density functional theory in VASP, a plane-wave PAW code, using LAK, a meta-GGA functional, with spin. DFT starts from a learned potential's guess (PET-MAD or PET-OMat) where that lies near the starting structure, and from the starting structure too where the guess goes far. A few collinear magnetic orders are tried wherever a moment survives, and the relaxation keeps the starting symmetry unless such an order lowers it. All this is at 0 K, for perfectly ordered crystals, without zero-point energy, spin–orbit coupling, a Hubbard U or long-range dispersion forces. VASP gives the energies, forces and stresses, and our own optimiser moves the atoms and the cell, with the stress corrected for the finite cutoff.", "caveats": ["Holding 4f in the core can leave false steps in formation energy against La and Lu, which keep it in the valence. We haven't measured them in LAK. A frozen 4f shell overstates the lanthanides' contraction. In our r²SCAN tests against measured cells, insulators' volumes were typically 2% too large with Pr or Nd and 1 to 2% too small with Dy to Tm, against 0.5% too large with Y, La or Lu.", "Our PAW files hold the 4f electrons of Ho in the core, as those of a trivalent ion, so its 4f moments and levels are left out unless a method treats that shell by name."]}, "notes": ["Ho is calculated as trivalent, with its 4f electrons held in the core, so their moment and levels are left out.", "Holding 4f in the core can leave false steps in formation energy against La and Lu, which keep it in the valence. We haven't measured them in LAK. A frozen 4f shell overstates the lanthanides' contraction. In our r²SCAN tests against measured cells, insulators' volumes were typically 2% too large with Pr or Nd and 1 to 2% too small with Dy to Tm, against 0.5% too large with Y, La or Lu."], "values": {"volume_Å3_per_atom": 18.12, "density_g_per_cm3": 16.78, "formation_energy_eV_per_atom": -0.906, "band_gap_eV": 0.0, "magnetic_order_without_4f_moments": "none"}, "structure": {"origin_choice": 2, "cell": {"a": 7.576}, "sites": [["Ho", "8a", 0.125, 0.125, 0.125], ["Ir", "16d", 0.5, 0.5, 0.5]], "relaxed_in": "LAK", "starting_structure": "a measured one from the Crystallography Open Database", "before_relaxation": {"space_group": "Fd-3m", "origin_choice": 2, "cell": {"a": 7.503}, "sites": [["Ho", "8a", 0.125, 0.125, 0.125], ["Ir", "16d", 0.5, 0.5, 0.5]]}}, "measured": ["Measured at an unlisted temperature: a = 7.503 Å (Felcher and Koehler, Physical Review 131, 1518, 1963; COD 1523599). The relaxed volume is 3.0% larger."], "notes_on_the_results": {"notes": ["Relaxed HoIr₂: space group Fd-3m, 6 atoms in the primitive cell, 18.12 Å³ per atom, 16.78 g/cm³", "Neighbours: Ho has 12 Ir at 3.14 Å and 4 Ho at 3.28 Å. Ir has 6 Ir at 2.68 Å and 6 Ho at 3.14 Å [icosahedron].", "Formation energy: −0.906 eV per atom, from hcp Ho (space group P6_3/mmc, with weak ferromagnetic 5d moments in LAK) and fcc Ir (space group Fm-3m).", "Magnetism: no moments. No lower state came from starting with parallel spins. Ho's 4f moment is left out, since its 4f electrons are held in the core.", "Band gap (LAK): none, so it is a metal. The density of states at the Fermi level, averaged over about 0.1 eV, is 0.56 per eV per atom."]}, "run_times": {"this_calculation": ["VASP, LAK single point, 4 runs (6 atoms): from 43 s (6×6×6 k-mesh, light settings) to 1.7 min (6×6×6 k-mesh, spin-polarised, light settings) on 4 vCPUs (AMD EPYC), summing to 5.2 min.", "The learned potential PET-OMat, finite-difference Hessian to precondition DFT's relaxation (6 atoms): 8 s on 4 vCPUs (Intel Xeon).", "VASP, LAK relaxation (6 atoms, 6×6×6 k-mesh, 3 steps): 2.9 min on 4 vCPUs (AMD EPYC).", "VASP, LAK single point with band energies (6 atoms, 432 k-points, bands at 45 k-points): 2.9 min on 4 vCPUs (AMD EPYC).", "Together these used 45 vCPU-minutes."]}}